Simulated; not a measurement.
{"formula": "NaSmSe2", "space_group": "R-3m", "property": "point defect", "of": {"defect": "Na on Sm's site"}, "method": {"name": "HSE06 supercell at one k-point, with the atoms held where r²SCAN+rVV10 left them after a search in PBEsol, and corrected for its size", "program": "VASP 6.6.1, with our DFT code for the band gap and the permittivities, and pydefect 0.10.1 for the correction", "known_error": "This sort of defect wasn't checked systematically, but donors' levels deeper than 0.1 eV were 0.3 eV from measured ones on average, and anion vacancies' 0.5 eV; it binds localised holes less deeply than our study in r²SCAN, by up to 2 eV in the widest gaps."}, "notes": ["Charges from 0 to −2 were calculated, in a supercell of 48 atoms whose images lie 11.1 Å apart. There, at one mean-value k-point, away from Γ, VASP relaxed nine defect structures with PBEsol, and then, with r²SCAN+rVV10, the best at each charge that the defect held. A relaxation stops, often at its first step in the second functional, once it is predicted to gain under 4 meV more in the first or 8 meV in the second, and that gain is counted. One that runs out of steps may have up to 50 meV left. The size correction (after Kumagai and Oba) uses a static permittivity of 9.2 to 16.2 by axis.", "This Na has no valence electron left to give once the defect's charge is −2, so at 0 the further holes are on the host's atoms. Only the nearest neighbours are listed, so longer bonds may be left out.", "The remaining notes are on the crystal's structure and ground state.", "Sm is calculated as trivalent, with its 4f electrons held in the core, so their moment and levels are left out. Its PAW file is pslibrary's, regenerated with an added f projector that was set by agreement with VASP.", "Sm's empty 4f level may really lie below the conduction band, and narrow the gap.", "The gap in r²SCAN+rVV10 is usually too narrow, unless a real 4f level lies inside it."], "caution": "Some of these results are doubtful; see the notes after them.", "values": {"host_band_gap_eV": 2.54, "stable_charges": [0, -2], "further_charges_may_be_stable": true, "transition_levels": [{"charges": "0/-2", "above_valence_band_eV": 0.53, "below_conduction_band_eV": 2.01}]}, "structure": {"cell": {"a": 4.191, "c": 20.617}, "sites": [["Na", "3a", 0, 0, 0], ["Sm", "3b", 0, 0, 0.5], ["Se", "6c", 0, 0, 0.2458]], "relaxed_in": "r²SCAN+rVV10", "starting_structure": "a calculated one from the Materials Project"}, "ground_state": {"method": "r²SCAN+rVV10", "program": "our DFT code", "energy_above_hull_meV_per_atom": 0, "magnetic_order_without_4f_moments": "none"}, "notes_on_the_results": {"notes": ["VASP then ran HSE06 on three of the defect's structures and on the perfect cell, with the atoms held. Those are the states that were stable in r²SCAN or might become so, and the hybrid hasn't tested any other charge. The valence-band top is the perfect cell's highest level, moved by r²SCAN's step from its k-point to the true top, and the gap of 2.5 eV is HSE06's by our DFT code. The 4f electrons of Sm are held in the core, so any band edge, level or trapping that they would bring is left out.", "As the Fermi level rises through the gap, the defect's charge goes from 0 to −2. (0/−2) lies 0.53 eV above the valence-band top and 2.01 eV below the conduction-band bottom. It takes more than one electron at once (negative U), and there the charge −1 lies 0.19 eV higher. No positive state was found to be stable in the gap.", "Counting from the valence-band top, the study from r²SCAN+rVV10's energies, in the same gap, has (0/−1) unsettled at 0.12 eV; (−1/−2) at 0.63 eV. That study's energy at a charge of −1 isn't plain r²SCAN's, whose self-interaction tends to spread a carrier. The trapped hole's energy is taken from its orbital, as calculated in the same structure without that carrier.", "At a charge of −2, it has 6 Se at 3.01 Å, where Sm had 6 Se at 2.92 Å. At a charge of 0, it has 6 Se at 2.77 to 3.10 Å, where Sm had 6 Se at 2.92 Å, and lies 0.5 Å off the site, and 2 Se atoms have moved 0.8 Å towards the defect's site, and two Se have formed a bond of 2.47 Å.", "With self-interaction taken out, the study in r²SCAN traps a hole 0.63 eV from the valence-band top, at a charge of −1. Methods can differ by half an eV or more on such a carrier, even on one structure.", "No run was made at a positive charge, since the search stops where PBEsol shows no level of the defect's own for more holes, so such a state isn't ruled out.", "HSE06 often makes so wide a gap too narrow, by a few tenths of an eV or, in the widest, by over 2 eV, so levels may lie further from one edge or both than is given, and one just inside the true gap may be missed.", "The remaining notes are on the crystal's structure and ground state.", "An estimate puts this formula's other structure higher. It rests on a stored DFT result in VASP's r²SCAN+rVV10, shifted by a fit to the scale of our DFT code's r²SCAN+rVV10. Only the shift depends on a structure that a learned potential relaxed."]}, "run_times": {"this_property": ["Our DFT code, r²SCAN single point, 2 runs (4 atoms): 6 s (108 k-points) and 8 s (392 k-points) on 4 vCPUs (AMD EPYC).", "Our DFT code, r²SCAN single point with band energies, 3 runs (4 atoms): from 5 s (196 k-points, bands at 4 k-points) to 9 s (108 k-points, bands at 68 k-points) on 4 vCPUs (AMD EPYC), summing to 20 s.", "Our DFT code, HSE06 single point with band energies (4 atoms, 108 k-points, bands at 1 k-point): 18 s on 16 vCPUs (AMD EPYC).", "Our DFT code, r²SCAN DFPT Γ-point phonons, permittivity and Born charges with their ground state (4 atoms, 196 k-points, 256-point k-mesh for the field's response in a reduced basis, 1,944-point k-mesh for the sum of the electric susceptibility): 4.8 min on 4 vCPUs (AMD EPYC).", "pydefect, finite-size charge corrections, 15 runs: 2 to 4 s each on 4 vCPUs (AMD EPYC), summing to 36 s.", "Its runs, timed or not, include those on the perfect crystal, and the semilocal search for the defect's structures."]}}